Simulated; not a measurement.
{"title": "On CoF₂(110), one Co atom takes 2 acac in exchange for the surface's halide", "sort": "ligand exchange", "process": "A model of a step in thermal atomic layer etching. Materials and reagents are varied systematically, so this pair needn't be a known or workable etch.", "surface": "CoF₂(110). The reacting atom is one of the top Co atoms, chosen for its low coordination. It starts with 5 F as neighbours, of which no F is terminal.", "notation": "Each energy is that of its equation's right side less the left, so it's negative where energy is released. What isn't in square brackets is a gas. acac is acetylacetonate.", "series": [{"series": "On fluorides and fluorinated surfaces, a metal atom takes 2 acac in exchange for the surface's halide", "what_changes": "the surface", "here": "CoF₂(110)"}, {"series": "On the (110) face of a rutile difluoride, a metal atom takes 2 acac in exchange for the surface's halide", "what_changes": "the compound", "here": "CoF₂"}, {"series": "On CoF₂(110), one Co atom takes 2 of an anionic ligand in exchange for the surface's halide", "what_changes": "the ligand", "here": "acac"}, {"series": "On CoF₂(110), one Co atom takes one acac after another", "what_changes": "their number", "here": 2}, {"series": "On fluorides and fluorinated surfaces, a metal atom takes as many acac as its valence", "what_changes": "the surface", "here": "CoF₂(110)"}], "method": {"slab": "The slab was cut from the crystal, at r²SCAN+rVV10's lattice, as a stoichiometric and nonpolar one whose ending the learned potential PET-MAD chose. Both its sides were relaxed in r²SCAN+rVV10 before its lowest atoms were held. Its ions start in high spin, in an antiferromagnetic order. The searches for lower electronic states keep that order, and no Hubbard U is used. For this record DFT relaxed all but the 30 held atoms of the slab's 108 (Co₃₆F₇₂), in a periodic cell of 11.58 by 11.58 Å at 111° (1.25 nm²) that is 27.5 Å high.", "dft": "Plane-wave PAW DFT in our DFT code, with a cutoff of 570 eV (around which the plane waves fade out), the Γ point alone, Gaussian smearing of 0.02 eV and a dipole correction. Each gas is one molecule in a box, at the same cutoff. Structures were converged on r²SCAN+rVV10's own forces, to 0.03 eV/Å unless a doubt says otherwise, by our optimiser, in which a learned potential only chooses the next point. Each energy is then a single point with a search for lower electronic states, magnetic ones included. The values in HSE06-D3(BJ), rev-vdW-DF2 and RPBE are such single points on r²SCAN+rVV10's structures, and not those methods' own minima or saddles. RPBE has no dispersion term, so can put a state that dispersion binds, as it does a large adsorbed molecule, far too high.", "search": "Each changed surface was searched with the potential PET-MAD-S 1.6, learned from r²SCAN without spin, with D3(BJ) added, in 144 to 528 relaxations from random starts, short hot dynamics, ligands placed anew and hops of anions. That potential was shown Mg in place of Co, and Zn for the reacting atom. The lowest forms were then annealed and ranked again by a second learned potential, for further starts. Only forms in which every ligand is whole and bonded to the reacting atom, and no other metal atom has moved by over 1.6 Å, were counted. Those counts include a deeper search, from new starts and with more moves of anions, for the surface with 2 acac on its Co atom and 2 F fewer and the surface without its Co atom and 2 F. The vacancy was also searched without the limit on moves. More starts were then made from these states' forms and their relatives' (with other ligands, or more or fewer, on this slab or a like one), and most were first relaxed and ranked with a second learned potential. Such a start led DFT to the given form of [the surface with 2 acac on its Co atom and 2 F fewer]. This record's counts and times leave out that ranking, and the starts that weren't kept. Molecules' shapes and spins were searched with the learned potential OrbMol-v2. DFT relaxed the lowest one or few of each, and its own lowest is given. A lower form may exist.", "crystal": "The bulk crystal is CoF₂ in the space group P4_2/mnm, relaxed in r²SCAN+rVV10, with a 5×5×7 mesh of k-points. It starts as an antiferromagnet, and its largest moment in μB ends at 2.8 in HSE06-D3(BJ), 2.6 in RPBE, 2.6 in rev-vdW-DF2 and 2.7 in r²SCAN+rVV10."}, "known_errors": ["This sort missed our check against the temperatures at which chlorosilanes and TiCl₄ begin to etch fluoride powders, which tests only an order. Over 17 cases, the energy of an atom's whole removal from one flat face in r²SCAN+rVV10 put 28 of 38 like pairs (74%) in the measured order, where the mark was 75% and chance gives 50%. Those cases rest on seven slabs, and no other ligand or sort of surface was tested.", "A search with twice the effort and another seed led DFT to a form of one of the changed surfaces over 0.1 eV lower in 11 of 46 repeated cases (by up to 1.33 eV). Those repeats were made without any deeper search. On halides, slabs with 1.5 to 2.1 times the atoms changed 12 cases' energies by 0.076 eV on average (2.1% of their mean size), and by at most 0.22. VASP, on the same structures and where it found the same total moments, changed 26 cases' energies by 0.035 eV on average (1.3% of their mean size), and by at most 0.18. A finer k-mesh changed 24 cases' energies by 0.007 eV on average (0.2% of their mean size), and by at most 0.08.", "With two or more ligands on the atom, one search alone can miss a far lower form. ", "Molecules and crystals passed our check of the changes between like cases, against measured or tabulated enthalpies, which include the vibrations that these energies lack. r²SCAN+rVV10's mean errors, with their shares of the enthalpies' mean size, were 0.17 eV (5%) for 19 sublimations of halides, 0.10 eV (9%) for 13 gaseous dimers and adducts, 0.31 eV (33%) for 9 gas reactions that each exchange two to four F for Cl (half of it from InF₃ alone) and 0.33 eV (35%) for 4 reactions that form gaseous acetylacetonates. In the first two groups its values mostly lie above the enthalpies. On r²SCAN+rVV10's structures the four shares were 4, 8, 50 and 52% in HSE06-D3(BJ); 11, 10, 39 and 46% in rev-vdW-DF2; 43, 42, 41 and 53% in RPBE; 4, 5, 35 and 24% in ωB97M-V.", "Energies are electronic ones, extrapolated to no smearing, with no zero-point, thermal or entropy terms and no spin–orbit coupling. They hold for this slab and coverage, and the slab's size wasn't varied for this case.", "These are differences between minima. No barrier was calculated, nor any decomposition of the ligands, and each gas is the one written molecule, though some would condense or form larger ones."], "values": [{"quantity": "energy to take up the last ligand from its acid", "definition": "[the surface with 1 acac on its Co atom and 1 F fewer] + Hacac → [the surface with 2 acac on its Co atom and 2 F fewer] + HF", "eV": {"r²SCAN+rVV10": -0.27, "HSE06-D3(BJ)": -0.05, "rev-vdW-DF2": -0.18, "RPBE": 1.3}, "agreement": "The 3 methods with dispersion agree on the sign, and span 0.22 eV, or 81% of r²SCAN+rVV10's value. RPBE, without dispersion, has the opposite sign to r²SCAN+rVV10."}, {"quantity": "energy for the atom to leave with its ligands", "definition": "[the surface with 2 acac on its Co atom and 2 F fewer] → [the surface without its Co atom and 2 F] + Co(acac)₂", "eV": {"r²SCAN+rVV10": 3.79, "HSE06-D3(BJ)": 3.23, "rev-vdW-DF2": 2.75, "RPBE": -0.62}, "agreement": "The 3 methods with dispersion agree on the sign, and span 1.04 eV, or 27% of r²SCAN+rVV10's value. RPBE, without dispersion, has the opposite sign to r²SCAN+rVV10."}, {"quantity": "energy for the atom to leave as its plain halide", "definition": "[the starting surface] → [the surface without its Co atom and 2 F] + CoF₂", "eV": {"r²SCAN+rVV10": 4.46, "HSE06-D3(BJ)": 4.17, "rev-vdW-DF2": 3.26, "RPBE": 1.94}, "agreement": "The 3 methods with dispersion agree on the sign, and span 1.20 eV, or 27% of r²SCAN+rVV10's value. RPBE, without dispersion, has the same sign as r²SCAN+rVV10."}, {"quantity": "energy of the whole removal from this site", "definition": "[the starting surface] + 2 Hacac → [the surface without its Co atom and 2 F] + Co(acac)₂ + 2 HF", "eV": {"r²SCAN+rVV10": 2.86, "HSE06-D3(BJ)": 2.63, "rev-vdW-DF2": 1.94, "RPBE": 0.9}, "agreement": "The 3 methods with dispersion agree on the sign, and span 0.92 eV, or 32% of r²SCAN+rVV10's value. RPBE, without dispersion, has the same sign as r²SCAN+rVV10."}, {"quantity": "energy of the vacancy's healing", "definition": "[the surface without its Co atom and 2 F] → [the surface without its Co atom and 2 F, with its other metal atoms free to change sites]", "eV": {"HSE06-D3(BJ)": -0.55, "rev-vdW-DF2": -0.46, "RPBE": -0.29}}, {"quantity": "energy of the whole removal from the bulk crystal", "definition": "[one Co atom's share of the bulk crystal] + 2 Hacac → Co(acac)₂ + 2 HF", "eV": {"r²SCAN+rVV10": 1.62, "HSE06-D3(BJ)": 1.48, "rev-vdW-DF2": 1.07, "RPBE": 0.46}, "agreement": "The 3 methods with dispersion agree on the sign, and span 0.55 eV, or 34% of r²SCAN+rVV10's value. RPBE, without dispersion, has the same sign as r²SCAN+rVV10."}, {"quantity": "energy to take up the last ligand from another reagent", "definition": "[the surface with 1 acac on its Co atom and 1 F fewer] + Sn(acac)₂ → [the surface with 2 acac on its Co atom and 2 F fewer] + SnF(acac)", "eV": {"r²SCAN+rVV10": -0.5, "HSE06-D3(BJ)": -0.28, "rev-vdW-DF2": -0.44, "RPBE": 0.73}, "agreement": "The 3 methods with dispersion agree on the sign, and span 0.22 eV, or 44% of r²SCAN+rVV10's value. RPBE, without dispersion, has the opposite sign to r²SCAN+rVV10."}, {"quantity": "energy of the whole removal from this site by that reagent", "definition": "[the starting surface] + 2 Sn(acac)₂ → [the surface without its Co atom and 2 F] + Co(acac)₂ + 2 SnF(acac)", "eV": {"r²SCAN+rVV10": 2.4, "HSE06-D3(BJ)": 2.17, "rev-vdW-DF2": 1.42, "RPBE": -0.23}, "agreement": "The 3 methods with dispersion agree on the sign, and span 0.98 eV, or 41% of r²SCAN+rVV10's value. RPBE, without dispersion, has the opposite sign to r²SCAN+rVV10."}], "notes": ["With 2 acac, a form with a ligand on a neighbouring atom may lie lower.", "With 2 acac, 1 of the surface's own F has gone to a new site, and that state's energy includes this, on which the methods can differ much.", "For Co(acac)₂, a form whose total moment is 2 μB smaller lies only 0.16 eV higher in r²SCAN+rVV10. The other methods didn't calculate it.", "In RPBE and rev-vdW-DF2 a slab has next to no gap where r²SCAN+rVV10 gives it one, so those values are less sure.", "The energies of leaving and removal are to the vacancy at the atom's own site. Adding the energy of healing gives them once its neighbours have moved.", "HSE06-D3(BJ)'s values are less sure, since the program warned of the starting surface, the surface with 1 acac on its Co atom and 1 F fewer, the surface with 2 acac on its Co atom and 2 F fewer, the surface without its Co atom and 2 F and the surface without its Co atom and 2 F, with its other metal atoms free to change sites (dispersion reference change).", "D3's coefficients for Co switch near these structures, by a step of about 0.05 eV for each such atom, so HSE06-D3(BJ)'s values, and any that build on them, are less sure.", "rev-vdW-DF2's values are less sure, since the program warned of the surface without its Co atom and 2 F, with its other metal atoms free to change sites (unconfirmed state).", "RPBE's values are less sure, since the program warned of CoF₂ (changed orbitals)."], "states": {"about": "All of these are r²SCAN+rVV10's, unless a key names another method. An atom's number is its place in the cell, and a bonded neighbour is any atom within about 1.3 times the sum of the covalent radii. Atoms' moments are Hirshfeld's. A slab's gap and edges are those of the whole thin slab at its k-points, surface states and underside included, so they aren't the material's own. Where a molecule has no bound empty level, its LUMO is a state of its box. The dipole is the whole cell's, and is positive where its positive end is on top. Numbers differ from state to state. Positions are those of the reacting atom, its ligands and their bonded neighbours, or of the atoms around a vacancy, with the vacuum along +z.", "each": [{"state": "the starting surface", "formula": "Co₃₆F₇₂", "bonded_neighbours_Å": {"Co30": "F54 1.97, F92 2.01, F64 2.01, F82 2.02, F85 2.02"}, "bonds_that_tie_it_to_the_surface_Å": {"Co30": [1.97, 2.01, 2.01, 2.02, 2.02]}, "bader_charges_e": {"Co30": 1.52}, "moments_muB": {"cell": 0.0, "Co30": 2.74, "sizes on the other Co": "2.70 to 2.74"}, "gap_eV": {"r²SCAN+rVV10": 1.0, "HSE06-D3(BJ)": 4.01}, "band_edges_from_the_vacuum_eV": {"r²SCAN+rVV10": {"highest_filled": -5.92, "lowest_empty": -4.93}, "HSE06-D3(BJ)": {"highest_filled": -7.47, "lowest_empty": -3.46}}, "dipole_e_Å": 0.0, "positions_Å": "Co30 8.13 6.21 13.73; F54 8.09 6.16 11.76; F64 7.51 8.12 13.62; F82 8.76 4.32 14.08; F85 6.14 6.12 14.08; F92 10.13 6.32 13.62"}, {"state": "the surface with 1 acac on its Co atom and 1 F fewer", "formula": "Co₃₆C₅H₇O₂F₇₁", "other_starts_relaxed_by_dft_lie_higher_by_eV": [0.05, 0.25], "bonded_neighbours_Å": {"Co30": "O114 1.90, F54 2.01, F85 2.08, F82 2.08, F92 2.09, F64 2.09"}, "bonds_that_tie_it_to_the_surface_Å": {"Co30": [2.01, 2.08, 2.08, 2.09, 2.09]}, "ligands'_bonds_to_metal_atoms_Å": ["acac: O108–Co27 2.04, O108–Co29 2.04, O114–Co30 1.90"], "rise_from_its_starting_place_Å": 0.11, "bader_charges_e": {"Co30": 1.53, "O108": -1.27, "O114": -1.24, "sum over the ligands": -0.67}, "moments_muB": {"cell": 0.0, "Co30": 2.69, "sizes on the other Co": "2.69 to 2.74"}, "gap_eV": {"r²SCAN+rVV10": 0.86, "HSE06-D3(BJ)": 3.82}, "dipole_e_Å": 0.7}, {"state": "the surface with 2 acac on its Co atom and 2 F fewer", "formula": "Co₃₆C₁₀H₁₄O₄F₇₀", "other_starts_relaxed_by_dft_lie_higher_by_eV": [0.57, 0.57, 0.57, 0.74], "bonded_neighbours_Å": {"Co30": "O107 1.93, F54 2.02, F64 2.05, F91 2.06, F82 2.08"}, "bonds_that_tie_it_to_the_surface_Å": {"Co30": [2.02, 2.05, 2.06, 2.08]}, "ligands'_bonds_to_metal_atoms_Å": ["acac: O107–Co30 1.93, O113–Co27 2.09, O113–Co29 2.03", "acac: O121–Co23 2.18, O121–Co30 2.34, O121–Co31 2.06, O127–Co21 2.05, O127–Co23 2.04"], "rise_from_its_starting_place_Å": 0.14, "bader_charges_e": {"Co30": 1.51, "O107": -1.25, "O113": -1.26, "O121": -1.24, "O127": -1.24, "sum over the ligands": -1.32}, "moments_muB": {"cell": 0.0, "Co30": 2.69, "sizes on the other Co": "2.69 to 2.74"}, "gap_eV": {"r²SCAN+rVV10": 0.73, "HSE06-D3(BJ)": 3.39}, "band_edges_from_the_vacuum_eV": {"r²SCAN+rVV10": {"highest_filled": -4.22, "lowest_empty": -3.49}, "HSE06-D3(BJ)": {"highest_filled": -5.8, "lowest_empty": -2.42}}, "dipole_e_Å": 1.05, "positions_Å": "Co21 7.66 2.64 13.75; Co23 4.97 4.53 13.78; Co27 11.34 8.05 13.82; Co29 8.69 9.91 13.78; Co30 8.30 6.31 13.87; Co31 5.53 8.08 13.75; F54 8.05 6.17 11.87; F64 7.55 8.20 13.62; F82 8.83 4.30 13.80; F91 10.31 6.36 13.41; O107 8.91 6.21 15.69; C108 9.44 6.53 16.79; C109 9.68 5.40 17.76; C110 9.78 7.83 17.18; C111 9.83 8.94 16.35; C112 9.87 10.31 16.93; O113 9.85 8.84 15.06; H114 10.67 5.00 17.56; H115 8.95 4.60 17.60; H116 9.66 5.74 18.80; H117 10.00 7.99 18.23; H118 8.99 10.85 16.58; H119 10.74 10.87 16.55; H120 9.87 10.30 18.01; O121 6.06 6.26 14.55; C122 6.00 6.29 15.88; C123 5.80 7.65 16.45; C124 6.13 5.19 16.69; C125 6.41 3.89 16.23; C126 6.79 2.79 17.16; O127 6.33 3.61 14.99; H128 5.89 7.67 17.54; H129 4.79 8.00 16.20; H130 6.53 8.36 16.04; H131 6.11 5.36 17.76; H132 6.04 2.00 17.03; H133 6.85 3.12 18.19; H134 7.74 2.37 16.83"}, {"state": "Hacac", "formula": "C₅H₈O₂", "bonded_neighbours_Å": {"H1": "O8 1.03"}, "bader_charges_e": {"H1": 0.65, "O8": -1.2}}, {"state": "HF", "formula": "HF", "bonded_neighbours_Å": {"H1": "F2 0.92"}, "bader_charges_e": {"H1": 0.72, "F2": -0.72}}, {"state": "the surface without its Co atom and 2 F", "formula": "Co₃₅F₇₀", "other_starts_relaxed_by_dft_lie_higher_by_eV": [0.1, 0.16], "bonded_neighbours_Å": {"F53": "Co18 1.96, Co8 1.96", "F81": "Co35 1.87, Co21 1.99", "F84": "Co30 1.87, Co23 1.99", "Co35": "F81 1.87, F78 1.99, F97 2.00, F88 2.08, F99 2.11", "F63": "Co29 1.94, Co30 2.00", "Co27": "F98 1.92, F97 1.94, F89 2.04, F91 2.06, F90 2.09", "Co29": "F98 1.92, F63 1.94, F93 2.04, F91 2.05, F92 2.09", "Co21": "F95 1.95, F81 1.99, F94 2.00, F83 2.12, F80 2.15"}, "moments_muB": {"cell": -3.0, "sizes on the other Co": "2.69 to 2.74"}, "gap_eV": {"r²SCAN+rVV10": 0.82, "HSE06-D3(BJ)": 3.79}, "dipole_e_Å": 0.14, "positions_Å": "Co21 7.61 2.67 13.91; Co27 11.14 7.88 13.63; Co29 8.61 9.62 13.63; Co35 10.79 4.32 13.81; F53 8.21 6.33 11.79; F63 6.88 9.22 14.44; F81 8.95 4.13 14.11; F84 5.89 6.23 14.11"}, {"state": "Co(acac)₂", "formula": "CoC₁₀H₁₄O₄", "other_starts_relaxed_by_dft_lie_higher_by_eV": [0.16], "bonded_neighbours_Å": {"Co1": "O16 1.91, O22 1.91, O2 1.91, O8 1.91"}, "bader_charges_e": {"Co1": 1.4, "O2": -1.22, "O8": -1.22, "O16": -1.22, "O22": -1.22}, "moments_muB": {"molecule": 3.0, "Co1": 2.63}, "homo_lumo_gap_eV": {"r²SCAN+rVV10": 2.22, "HSE06-D3(BJ)": 4.46}, "positions_Å": "Co1 9.95 10.79 11.21; O2 8.37 11.64 11.88; C3 8.34 12.24 13.01; C4 7.01 12.84 13.36; C5 9.41 12.37 13.90; C6 10.71 11.86 13.71; C7 11.75 12.09 14.76; O8 11.10 11.20 12.69; H9 7.02 13.34 14.32; H10 6.25 12.05 13.37; H11 6.72 13.55 12.58; H12 9.23 12.90 14.81; H13 11.37 12.65 15.61; H14 12.60 12.61 14.32; H15 12.12 11.12 15.11; O16 9.78 8.93 10.79; C17 10.05 8.46 9.63; C18 9.86 6.98 9.49; C19 10.50 9.21 8.53; C20 10.72 10.59 8.51; C21 11.20 11.24 7.24; O22 10.56 11.38 9.50; H23 10.10 6.62 8.49; H24 8.82 6.73 9.73; H25 10.49 6.46 10.22; H26 10.68 8.66 7.62; H27 12.15 11.74 7.44; H28 10.49 12.01 6.95; H29 11.33 10.53 6.43"}, {"state": "CoF₂", "formula": "CoF₂", "other_starts_relaxed_by_dft_lie_higher_by_eV": [0.0], "bonded_neighbours_Å": {"Co1": "F3 1.71, F2 1.71"}, "bader_charges_e": {"Co1": 1.3, "F3": -0.65}, "moments_muB": {"molecule": 3.0, "Co1": 2.65, "F2": 0.17, "F3": 0.17}}, {"state": "the surface without its Co atom and 2 F, with its other metal atoms free to change sites", "formula": "Co₃₅F₇₀", "other_starts_relaxed_by_dft_lie_higher_by_eV": [0.59], "bonded_neighbours_Å": {"Co23": "F84 1.95, F53 1.97, F91 2.04, F63 2.04, F81 2.07", "F53": "Co23 1.97, Co18 2.04, Co8 2.05", "F84": "Co30 1.95, Co23 1.95", "F81": "Co35 2.04, Co21 2.05, Co23 2.07", "F91": "Co35 2.00, Co23 2.04, Co27 2.10", "F63": "Co29 2.02, Co30 2.04, Co23 2.04", "Co21": "F83 1.90, F96 1.95, F82 2.04, F80 2.04, F81 2.05", "Co25": "F86 1.90, F97 1.94, F88 2.03, F89 2.04, F87 2.05"}, "moments_muB": {"cell": -3.0, "sizes on the other Co": "2.69 to 2.75"}, "gap_eV": {"r²SCAN+rVV10": 0.87, "HSE06-D3(BJ)": 3.88}, "dipole_e_Å": 0.31}, {"state": "Sn(acac)₂", "formula": "SnC₁₀H₁₄O₄", "bonded_neighbours_Å": {"Sn1": "O8 2.15, O22 2.15, O2 2.26, O16 2.26"}, "bader_charges_e": {"Sn1": 1.45, "O22": -1.25}}, {"state": "SnF(acac)", "formula": "SnC₅H₇O₂F", "bonded_neighbours_Å": {"Sn1": "F2 1.96, O9 2.13, O3 2.13"}, "bader_charges_e": {"Sn1": 1.44, "F2": -0.76, "O9": -1.25}}]}, "run_times": ["r²SCAN+rVV10 relaxation in our DFT code, with the learned potential PET-MAD choosing the steps, 14 runs (105 to 134 atoms): 1,348 to 7,680 s each on 16 vCPUs (AMD EPYC, AMD EPYC 9755, Intel Xeon).", "r²SCAN+rVV10 single point in our DFT code, with a search for lower electronic states, 14 runs (105 to 134 atoms): 1,163 to 3,924 s each on 16 vCPUs (AMD EPYC, AMD EPYC 9755, Intel Xeon, Intel Xeon 6975P-C).", "search for low forms with the learned potential PET-MAD and D3(BJ), 8 runs (105 to 134 atoms): 1,372 to 4,409 s each on 16 vCPUs (AMD EPYC, Intel Xeon).", "rev-vdW-DF2 single point in our DFT code, with a search for lower electronic states, 5 runs (105 to 134 atoms): 337 to 1,657 s each on 16 vCPUs (AMD EPYC, Intel Xeon, Intel Xeon 6975P-C).", "RPBE single point in our DFT code, with a search for lower electronic states, 5 runs (105 to 134 atoms): 703 to 1,770 s each on 16 vCPUs (AMD EPYC 9755, Intel Xeon).", "HSE06-D3(BJ) single point in our DFT code, with a search for lower electronic states, 2 runs (105 to 108 atoms): 4,300 to 6,522 s each on 16 vCPUs (Intel Xeon).", "anneals by molecular dynamics, and relaxations with a learned potential, and not DFT, 4 runs (105 to 134 atoms): 95 to 134 s each on one shared H100.", "HSE06-D3(BJ) single point in our DFT code, with a search for lower electronic states, 3 runs (105 to 134 atoms): 85 to 113 s each on one H100.", "search for a molecule's low forms with the learned potential OrbMol-v2, 6 runs (2 to 29 atoms): 16 to 932 s each on 8 vCPUs (AMD EPYC).", "r²SCAN+rVV10 relaxation of a molecule in our DFT code, with the learned potential OrbMol-v2 choosing the steps, 8 runs (2 to 29 atoms): 12 to 1,839 s each on 16 vCPUs (AMD EPYC).", "r²SCAN+rVV10 single point of a molecule in our DFT code, with a search for lower electronic states, 5 runs (2 to 16 atoms): 32 to 192 s each on 8 vCPUs (AMD EPYC).", "rev-vdW-DF2 single point of a molecule in our DFT code, with a search for lower electronic states, 4 runs (2 to 16 atoms): 18 to 92 s each on 8 vCPUs (AMD EPYC).", "RPBE single point of a molecule in our DFT code, with a search for lower electronic states, 4 runs (2 to 16 atoms): 9 to 57 s each on 8 vCPUs (AMD EPYC).", "HSE06-D3(BJ) single point of a molecule in our DFT code, with a search for lower electronic states, 5 runs (3 to 29 atoms): 13 to 25 s each on one H200.", "ωB97M-V single point of a molecule in our DFT code, with a search for lower electronic states, 5 runs (3 to 29 atoms): 19 to 51 s each on one H200.", "HSE06-D3(BJ) single point of a molecule in our DFT code, with a search for lower electronic states (2 atoms): 19 s on 8 vCPUs (AMD EPYC).", "ωB97M-V single point of a molecule in our DFT code, with a search for lower electronic states (2 atoms): 66 s on 8 vCPUs (AMD EPYC).", "r²SCAN+rVV10 single point of a molecule in our DFT code, with a search for lower electronic states, 3 runs (29 atoms): 47 to 264 s each on 16 vCPUs (AMD EPYC).", "rev-vdW-DF2 single point of a molecule in our DFT code, with a search for lower electronic states, 2 runs (29 atoms): 32 to 48 s each on 16 vCPUs (AMD EPYC).", "RPBE single point of a molecule in our DFT code, with a search for lower electronic states, 2 runs (29 atoms): 17 to 35 s each on 16 vCPUs (AMD EPYC).", "r²SCAN+rVV10 single point of the bulk crystal in our DFT code, with a search for lower electronic states (6 atoms): 12 s on 16 vCPUs (AMD EPYC).", "rev-vdW-DF2 single point of the bulk crystal in our DFT code, with a search for lower electronic states (6 atoms): 8 s on 16 vCPUs (AMD EPYC).", "RPBE single point of the bulk crystal in our DFT code, with a search for lower electronic states (6 atoms): 7 s on 16 vCPUs (AMD EPYC).", "HSE06-D3(BJ) single point of the bulk crystal in our DFT code, with a search for lower electronic states (6 atoms): 18 s on one H200."]}